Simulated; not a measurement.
{"step": "CH2CHC* → CHCHC* + H*", "face": "IrSi(011)", "about": "Part of a network of reactions for the thermal atomic layer deposition of IrSi on itself. The slab was cut from the crystal at rev-vdW-DF2's lattice (a = 5.556, b = 3.295, c = 6.265 Å), and is 7.4 Å thick, with its lowest 50% of atoms held and Si outermost. In rev-vdW-DF2 it had the lowest surface energy, by only 1 to 3%, of 38 endings of 9 low-index faces that aren't polar, each in its smallest cell, at chemical potentials midway between those of the film's equilibria with its two neighbouring solids. In rev-vdW-DF2's tests of this slab with Cl, CO and an adatom, a finer k-mesh than the energies' moved an energy of adsorption by up to 0.03 eV (1.6%), and more held layers by 0.07 eV (4.1%), where the percentages are of those energies' mean size.", "method": "Plane-wave PAW DFT in our DFT code. rev-vdW-DF2 made the structures and vibrations, from starts that learned potentials proposed, and r²SCAN+rVV10, optB88-vdW and RPBE are single points on those structures. optB88-vdW is close kin to rev-vdW-DF2, so their agreement shows little, and RPBE has no dispersion, so it binds large fragments too weakly. A star marks what is adsorbed. Each fragment is alone in its cell on a clean face, where a film that grows is crowded and rough. Energies are electronic, with no zero-point energy unless they say so. The slab is Ir48Si48, with its lowest 48 atoms held, in a cell of 1.57 nm² by 25 Å, with a dipole correction. Its k-mesh is 2×2 shifted for structures and 2×2 shifted for energies, which are extrapolated from a Gaussian smearing of 0.2 eV. Each energy had a search for lower electronic states. rev-vdW-DF2's also tested for a magnet, and the other methods have spin only where it found one. Wavenumbers are with the slab held still, so by the reduced mass the stretch of a bond to one of its atoms is too low, by up to about half where that atom is much the lighter. Reactants and products are each at their lowest found, and apart, from runs that aren't among those timed here. Atoms count as bonded within 1.22 times the sum of their covalent radii plus 0.1 Å, and hollows of different stacking aren't told apart.", "search": "The learned potential PET-MAD began 18 scans and 40 guesses with the bonds half made, and refined the lowest, which it also tried at 24 other places. Another learned potential climbed from 32 copies of the lowest tops. DFT tried 2 of the lowest paths, and a lower one may exist. Moves between sites and conformers are taken to be faster than the step. One calculator jumped between all these structures, which is the likely cause of any warning on its trajectory's energy.", "known_errors": ["Against 15 barriers of small molecules on Ru, Rh, Ir and NiAl, derived from measurements (three are those of functionals that match molecular beams, one of them RPBE), the mean absolute error was 0.41 eV (46% of the mean size) in rev-vdW-DF2, 0.50 (55%) in r²SCAN+rVV10, 0.35 (39%) in optB88-vdW and 0.16 (18%) in RPBE. On average rev-vdW-DF2 put the 7 from the gas 0.56 eV (77%) too low, the 5 splittings on the surface 0.29 eV (31%) too low and the 3 recombinations 0.28 eV (22%) too high. In rev-vdW-DF2, 29 differences between them of over 0.2 eV (0.87 on average) were 58% off, and 86% had the right sign. So rev-vdW-DF2 missed our pass mark (0.2 eV and 25%, with differences under 50% off and 85% right in sign). RPBE met it. Trends between faces are barely tested. No measured case had a halogen, a precursor or a large ligand, or was on Mo or a silicide.", "A random 162 steps were searched again on PET-MAD alone, about three times as hard and from another seed. In rev-vdW-DF2 its top was over 0.1 eV lower (about 14% of a typical barrier) in 24, and that much higher in 11. Only 10 of the lower ones were converged saddles that lead to the products, and those were at most 0.5 eV lower.", "As a test of the program alone, VASP made r²SCAN+rVV10 single points on the same structures for 1099 steps of smaller fragments without spin. Its barriers differed from our DFT code's by a mean 0.004 eV (0.6% of their mean size), and by at most 0.03."], "outcome": "The top is a saddle that was converged on DFT's forces, with a negative curvature along its mode. DFT relaxations from its two sides gave the structures before and after it. Those could stop at 0.05 eV/Å, so either may be a shelf and no true minimum.", "top_above_the_reactants_eV": {"rev-vdW-DF2": 0.83, "r²SCAN+rVV10": 0.78, "optB88-vdW": 0.94, "RPBE": 0.96, "range": "0.18 eV, 21% of their mean size (0.16 eV without RPBE)"}, "reaction_energy_eV": {"rev-vdW-DF2": 0.21, "r²SCAN+rVV10": 0.07, "optB88-vdW": 0.28, "RPBE": 0.27, "range": "0.21 eV, 101% of their mean size (0.21 eV without RPBE)", "signs": "agree"}, "rates": {"about": "By transition-state theory, at kT/h over the highest in free energy of the top and the two sides, with no tunnelling, diffusion or count of equivalent paths. Where two fragments meet, a constant is per site, and is to be multiplied by both coverages. The adsorbate's atoms vibrate harmonically on a rigid slab, with imaginary modes and those under 50 cm⁻¹ raised to that, which understates the entropy of what is loosely bound.", "°C": [200, 300, 400], "forward": {"rev-vdW-DF2_zero_point_change_to_the_top_eV": -0.16, "rev-vdW-DF2_prefactor_over_the_top_at_300_°C_per_s": "4.9e+12", "log10_rate_constant_per_s": {"rev-vdW-DF2": [5.5, 6.8, 7.7], "r²SCAN+rVV10": [6.0, 7.2, 8.1], "optB88-vdW": [4.3, 5.8, 6.8], "RPBE": [4.1, 5.6, 6.7], "range": [1.9, 1.6, 1.4], "range_without_RPBE": [1.7, 1.4, 1.3]}}, "backward": {"rev-vdW-DF2_zero_point_change_to_the_top_eV": -0.06, "rev-vdW-DF2_prefactor_over_the_top_at_300_°C_per_s": "5.1e+12", "log10_rate_constant_per_s": {"rev-vdW-DF2": [6.7, 7.8, 8.5], "r²SCAN+rVV10": [5.7, 7.0, 7.9], "optB88-vdW": [6.3, 7.4, 8.2], "RPBE": [6.0, 7.2, 8.0], "range": [1.0, 0.8, 0.6], "range_without_RPBE": [1.0, 0.8, 0.6]}}}, "in_rev-vdW-DF2": {"apart": {"CH2CHC*": "C to 2 Ir; C to 1 Si", "CHCHC*": "C to 2 Ir; C to 1 Si", "H*": "H to 1 Ir"}, "along_the_path": {"before": {"eV_against_the_top_on_the_structures_mesh": -0.84, "parting_C4–H6_Å": 1.1, "bonded": "C to 2 Ir; C to 1 Si"}, "top": {"eV_against_the_top_on_the_structures_mesh": 0.0, "parting_C4–H6_Å": 1.38, "bonded": "C to 2 Ir; C to 1 Si; H to 1 Ir"}, "after": {"eV_against_the_top_on_the_structures_mesh": -0.59, "parting_C4–H6_Å": 3.0, "bonded": "C to 2 Ir; C to 1 Si; H to 2 Ir"}}, "at_the_top": {"bonds_to_the_slab_Å": {"C1–Ir(s)": [1.98, 1.98], "C4–Si(s)": [1.89], "H6–Ir(s)": [1.87]}, "own_bonds_Å": {"C1–C2": 1.39, "C2–H3": 1.09, "C2–C4": 1.42, "C4–H5": 1.1, "C4–H6": 1.38}, "bader_charge_e": -0.85, "bader_charges_e": {"C1": -0.32, "C2": 0.0, "H3": 0.06, "C4": -0.69, "H5": 0.06, "H6": 0.03}, "work_function_eV": {"clean": 4.95, "with_it": 4.69}, "d_band_centre_of_the_bonded_atoms_when_clean_eV": -2.12, "largest_move_of_a_slab_atom_Å": 0.35, "wavenumbers_cm-1": "808i 171 257 369 462 479 551 676 742 825 992 1025 1114 1188 1266 1388 3033 3049", "structure_Å": "C1 0.00 0.00 0.90; C2 -0.69 -0.52 1.99; H3 -0.14 -0.98 2.82; C4 -2.08 -0.71 1.79; H5 -2.72 -1.04 2.62; H6 -2.20 -1.83 0.99; Ir(s) -0.59 1.11 -0.63; Ir(s) 1.47 -0.65 -0.25; Si(s) -2.69 0.07 0.19; Ir(s) -2.77 -2.35 -0.71"}}, "run_times": ["a search for a fragment's poses with the learned potential PET-MAD (102 atoms): 357 s on 16 vCPUs (AMD EPYC).", "a search for a step's saddles with the learned potential PET-MAD (102 atoms): 392 s on 16 vCPUs (AMD EPYC).", "rev-vdW-DF2 search for a saddle and its ends in our DFT code, with the learned potential PET-MAD choosing the steps (102 atoms): 4,275 s on 16 vCPUs (Intel Xeon).", "rev-vdW-DF2 relaxation of a slab in our DFT code (96 atoms): 55 s on 16 vCPUs (AMD EPYC).", "rev-vdW-DF2 single point on a slab in our DFT code, with a search for lower electronic states, 3 runs (96 to 102 atoms): 29 to 273 s each on 16 vCPUs (AMD EPYC).", "r²SCAN+rVV10 single point on a slab in our DFT code, with a search for lower electronic states, 2 runs (96 to 102 atoms): 116 to 178 s each on 16 vCPUs (AMD EPYC).", "optB88-vdW single point on a slab in our DFT code, with a search for lower electronic states, 2 runs (96 to 102 atoms): 31 to 42 s each on 16 vCPUs (AMD EPYC).", "RPBE single point on a slab in our DFT code, with a search for lower electronic states, 2 runs (96 to 102 atoms): 21 to 45 s each on 16 vCPUs (AMD EPYC).", "searches for saddles and their ends with a learned potential, and not DFT (102 atoms): 16 s on one shared H100.", "rev-vdW-DF2 force constants of an adsorbate by finite differences in our DFT code (102 atoms): 1,596 s on 16 vCPUs (Intel Xeon)."]}